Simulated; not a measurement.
{"formula": "La2Pd3Zn2", "space_group": "Cmcm", "property": "Bader charges", "method": {"name": "r²SCAN, with Bader's analysis of the density", "program": "our DFT code", "known_error": "In our tests on over 100 crystals, our DFT code's and VASP's mean charges of an element differed by 0.01 e in the median, and by about 0.3 e at most, in perchlorates, where our DFT code's match a calculation with all the electrons."}, "notes": ["Sites are numbered by element in the order of the structure's list, and are given only where an element's atoms differ by 0.05 e or more.", "A Bader charge is not an oxidation state: in a salt it's usually smaller, and in an alloy it also counts how the atoms share the space.", "Our own script averages the atoms' charges, and gives any maximum of the density on a bond between two like atoms of a non-metal or metalloid to those atoms.", "Electrons between the atoms, as in an electride, count as an atom's unless the density has a maximum there."], "values": {"mean_charges_e": {"La": 1.52, "Pd": -1.03, "Zn": 0.02}, "charges_of_unlike_sites_e": {"La1": 1.58, "La2": 1.47, "Pd1": -0.99, "Pd2": -1.06}, "mean_basin_volumes_Å3": {"La": 22.0, "Pd": 23.9, "Zn": 15.8}}, "structure": {"cell": {"a": 4.14, "b": 18.957, "c": 7.496}, "sites": [["La", "4c", 0, 0.0655, 0.25], ["La", "4c", 0, 0.8462, 0.25], ["Pd", "4c", 0, 0.2251, 0.25], ["Pd", "8f", 0, 0.434, 0.0593], ["Zn", "8f", 0, 0.3049, 0.5572]], "relaxed_in": "r²SCAN", "starting_structure": "a calculated one from the Alexandria database"}, "ground_state": {"method": "r²SCAN", "program": "our DFT code", "energy_above_hull_meV_per_atom": 9, "magnetic_order": "none"}, "run_times": {"this_property": ["Our DFT code, r²SCAN single point with Bader charges (14 atoms, 320 k-points): 21 s on 16 vCPUs (AMD EPYC)."]}}